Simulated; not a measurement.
{"formula": "SrZr4(PO4)6", "space_group": "R-3", "property": "elastic stiffness", "method": {"name": "r²SCAN, from the stresses under strains of about 1% with the atoms relaxed, at 0 K", "program": "dft", "known_error": "In our tests of r²SCAN on semiconductors and insulators without moments, the bulk modulus was typically 6% from the measured one (167 crystals), and the shear modulus 4%, mostly too high (57)."}, "notes": ["The constants are the independent ones, in Voigt's notation, with x along a and y in the plane of a and b.", "The first three moduli are a polycrystal's, as Hill's means of Reuss's and Voigt's bounds, and they give the sound speeds and the Debye temperature. The hydrostatic bulk modulus is a single crystal's, in the limit of zero pressure. The minimum conductivity is Cahill's estimate of what vibrations alone would carry in the same solid fully disordered, at high temperature, and isn't the crystal's.", "An elastically stable crystal can still have unstable vibrations.", "The remaining notes are on the crystal's structure and ground state.", "The gap in r²SCAN is typically 20 to 30% too narrow, by our tests."], "values": {"bulk_modulus_GPa": 62.8, "shear_modulus_GPa": 44.6, "young_modulus_GPa": 108, "poisson_ratio": 0.21, "elastically_stable": true, "elastic_constants_GPa": {"C11": 103, "C12": 13.5, "C13": 57.7, "C33": 143, "C44": 62.5, "C14": -13.5, "C15": -1.5}, "density_g_per_cm3": 3.28, "hydrostatic_bulk_modulus_GPa": 58.2, "bulk_modulus_bounds_GPa": [58.2, 67.3], "shear_modulus_bounds_GPa": [40.7, 48.5], "universal_anisotropy_index": 1.1, "bulk_over_shear_modulus": 1.41, "young_moduli_along_x_y_z_GPa": [75.9, 75.9, 85.3], "linear_compressibilities_along_x_y_z_per_TPa": [8.55, 8.55, 0.09], "longitudinal_sound_speed_km_per_s": 6.1, "transverse_sound_speed_km_per_s": 3.69, "mean_sound_speed_km_per_s": 4.08, "debye_temperature_K": 495, "minimum_lattice_thermal_conductivity_W_per_m_K": 1.2}, "measured": ["Measured on Sr0.5Zr2(PO4)3 (alloy, R-3): density 3.33 g/cm³ (ceramic, X-ray density, XRD Rietveld refinement)."], "structure": {"cell": {"a": 8.738, "c": 23.458}, "sites": [["Sr", "3a", 0, 0, 0], ["Zr", "6c", 0, 0, 0.1496], ["Zr", "6c", 0, 0, 0.3559], ["P", "18f", 0.0083, 0.2907, 0.7476], ["O", "18f", 0.0025, 0.1822, 0.0881], ["O", "18f", 0.0035, 0.8086, 0.1972], ["O", "18f", 0.0568, 0.2201, 0.4029], ["O", "18f", 0.0652, 0.2187, 0.6975]], "relaxed_in": "r²SCAN", "starting_structure": "a calculated one from the Materials Project"}, "ground_state": {"method": "r²SCAN", "program": "dft", "energy_above_hull_meV_per_atom": 0, "magnetic_order": "none"}, "run_times": {"this_property": ["r²SCAN relaxation in a fixed cell for the elastic constants, 5 runs (35 atoms, 50 k-points): from 13 s (3 steps) to 56 s (6 steps) on 16 vCPUs (AMD EPYC), summing to 3.6 min."]}}